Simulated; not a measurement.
{"formula": "Ba2MgSi2O7", "space_group": "P-42_1m", "property": "point defect", "of": {"defect": "Li on Mg's site"}, "method": {"name": "HSE06 supercell at one k-point, with the atoms held where r²SCAN left them after a search in PBEsol, and corrected for its size", "program": "VASP 6.6.1, with our DFT code for the band gap and the permittivities, and pydefect 0.10.1 for the correction", "known_error": "Only two deep acceptors' levels were checked, which were 0.06 and 0.13 eV deeper than measured; it binds localised holes less deeply than our study in r²SCAN, by up to 2 eV in the widest gaps."}, "notes": ["Charges from +1 to −1 were calculated, in a supercell of 48 atoms whose images lie 9.8 Å apart. There, at one mean-value k-point, away from Γ, VASP relaxed nine defect structures with PBEsol, and then, with r²SCAN, the best at each charge that the defect held. A relaxation stops, often at its first step in the second functional, once it is predicted to gain under 4 meV more in the first or 8 meV in the second, and that gain is counted. One that runs out of steps may have up to 50 meV left. The size correction (after Kumagai and Oba) uses a static permittivity of 7.4 to 8.0 by axis.", "Only the nearest neighbours are listed, so longer bonds may be left out.", "The remaining notes are on the crystal's structure and ground state.", "The gap in r²SCAN is typically 20 to 30% too narrow, by our tests."], "caution": "Some of these results are doubtful; see the notes after them.", "structure": {"cell": {"a": 8.214, "c": 5.424}, "sites": [["Ba", "4e", 0.1648, 0.6648, 0.4899], ["Mg", "2a", 0, 0, 0], ["Si", "4e", 0.3629, 0.8629, 0.0448], ["O", "2c", 0, 0.5, 0.8616], ["O", "4e", 0.3593, 0.8593, 0.7487], ["O", "8f", 0.0778, 0.1944, 0.8226]], "relaxed_in": "r²SCAN", "starting_structure": "a calculated one from the Materials Project"}, "values": {"host_band_gap_eV": 6.27, "stable_charges": [0, -1], "further_charges_may_be_stable": true, "transition_levels": [{"charges": "0/-1", "above_valence_band_eV": 1.0, "below_conduction_band_eV": 5.27}]}, "ground_state": {"method": "r²SCAN", "program": "our DFT code", "energy_above_hull_meV_per_atom": 0, "magnetic_order": "none"}, "notes_on_the_results": {"notes": ["VASP then ran HSE06 on two of the defect's structures and on the perfect cell, with the atoms held. Those are the states that were stable in r²SCAN or might become so, and the hybrid hasn't tested any other charge. The valence-band top is the perfect cell's highest level, moved by r²SCAN's step from its k-point to the true top, and the gap of 6.3 eV is HSE06's by our DFT code.", "As the Fermi level rises through the gap, the defect's charge goes from 0 to −1. (0/−1) lies 1.00 eV above the valence-band top and 5.27 eV below the conduction-band bottom. No positive state was found to be stable in the gap (but no starting structure put a second hole into the first one's distortion).", "Counting from the valence-band top, the study from r²SCAN's energies, in the same gap, has (0/−1) at 1.81 eV. That study's energy at a charge of 0 isn't plain r²SCAN's, whose self-interaction tends to spread a carrier. The trapped hole's energy is taken from its orbital, as calculated in the same structure without that carrier.", "At a charge of −1, it has 4 O at 2.00 to 2.03 Å, where Mg had 4 O at 1.97 Å. At a charge of 0, with one unpaired electron and 69% of the atoms' spin on one O, it has 4 O at 1.93 to 2.14 Å, where Mg had 4 O at 1.97 Å.", "With self-interaction taken out, the study in r²SCAN traps a hole 1.81 eV from the valence-band top, at a charge of 0. Methods can differ by half an eV or more on such a carrier, even on one structure.", "HSE06 often makes so wide a gap too narrow, by a few tenths of an eV or, in the widest, by over 2 eV, so levels may lie further from one edge or both than is given, and one just inside the true gap may be missed."]}, "run_times": {"this_property": ["Our DFT code, r²SCAN single point (24 atoms, 24 k-points): 11 s on 4 vCPUs (AMD EPYC).", "Our DFT code, HSE06 single point with band energies (24 atoms, 16 k-points, bands at 1 k-point): 58 s on 16 vCPUs (AMD EPYC).", "Our DFT code, r²SCAN single point with band energies (24 atoms, 54 k-points, bands at 4 k-points): 17 s on 4 vCPUs (AMD EPYC).", "Our DFT code, r²SCAN DFPT Γ-point phonons, permittivity and Born charges with their ground state (24 atoms, 24 k-points, further k-points of its own for the field's response): 50 s on 16 vCPUs (AMD EPYC).", "pydefect, finite-size charge corrections, 12 runs: 2 to 3 s each on 4 vCPUs (AMD EPYC), summing to 25 s.", "Its runs, timed or not, include those on the perfect crystal, and the semilocal search for the defect's structures."]}}